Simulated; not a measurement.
{"material": "Im-3m Li(111) on P-6m2 MoP(10-11)", "family": "joints between two conductors", "design": {"substrate": "MoP", "film": "Li", "fit": 1}, "method": "One abrupt interface between two stoichiometric slabs in vacuum, at 0 K, with the film strained to the substrate. Indices are on the axes of each space group's standard setting. Each crystal was relaxed beforehand in r²SCAN+rVV10 in VASP. The learned potential PET-MAD ranked its faces and endings, and with D3 chose the arrangement, and but for magnetic metals and some other magnets set the film's thinning and inner displacements and each slab's far face, which DFT holds as they are. r²SCAN+rVV10 in our DFT code (PAW, 480 eV, dipole correction) relaxed up to 6 Å on each side of the interface, and the same atoms of each slab alone, for up to three pairs of endings. The values are those of the pair with the highest work of separation less the cost of its two cuts, which is the potential's less what the bare slabs gain in DFT.", "check_against_measurements": {"summary": "The works were compared with published values for 30 pairs. The 6 pairs of solid elements, whose values rest on estimated surface energies, were 0.27 J/m² off (root mean square), but the 24 of a metal on a carbide, nitride or boride, mostly measured as liquid drops and then raised by 28% (the median by which the solid metals' calculated surface energies exceed their liquids' measured surface tensions), were 1.3 J/m² too high on average, and their differences hardly beat predicting none (1.15 against 1.26 J/m²). The work functions of 41 faces, nearly all of elements, were 0.31 eV off, and 0.11 eV too low on average. Works between other compounds, and the distance, are unchecked. About a fifth of the library was added after this comparison: most of its magnets, ordered alloys and semimetals, every crystal of over 24 atoms, and those with Pr, Nd or a noble gas.", "properties": {"work of separation": {"bar": "missed, with an error in a change of 1.18 J/m², against a bar of 0.45 and 1.44 for predicting no change", "least_change_taken_as_resolved": "1.45 J/m²"}, "contact potential": {"bar": "missed, with an error in a change of 0.41 eV, against a bar of 0.30 and 0.82 for predicting no change", "least_change_taken_as_resolved": "0.45 eV"}}}, "warnings": ["Nothing tests how far the two crystals would react in time, or whether this interface could be grown. Other faces, endings or oxygen contents can give very different values."], "caution": "Some of these results are doubtful; see the notes after them.", "substrate": {"formula": "MoP", "space_group": "P-6m2", "lattice_lengths_A": [3.229, 3.229, 3.18], "face": "(10-11)", "cells_in_the_ending": 1, "outer_planes_before_relaxing": "Mo, P at 0.4 Å, Mo at 2.1 Å, P at 2.5 Å", "on_the_relaxed_bare_face": "each element's outermost atom lies at a depth of 0.0 Å for Mo and 0.0 Å for P", "bare_work_function_eV": 4.38}, "film": {"formula": "Li", "space_group": "Im-3m", "lattice_lengths_A": [3.474, 3.474, 3.474], "face": "(111)", "cells_in_the_ending": 1, "outer_planes_before_relaxing": "Li, Li at 1.0 Å, Li at 2.0 Å", "note": "The lattice lengths are the unstrained crystal's, and the bare levels the strained film's.", "bare_work_function_eV": 2.9}, "fit": "4 cells of Li(111) on 6 of MoP(10-11), with [1-21] along [10-1-2], in 82.0 Å² and 120 atoms; the film is strained by −0.5% and −1.4% in the plane and +0.6% along its normal", "values": {"work_of_separation_J_per_m2": 2.65, "shortest_distance_across_A": 2.36, "contact_potential_eV": -1.48}, "standard_errors": {}, "definitions": {"work_of_separation_J_per_m2": "The energy to part the interface into two relaxed slabs, with the film still strained.", "shortest_distance_across_A": "The shortest distance between an atom of the substrate and one of the film.", "contact_potential_eV": "The film's work function less the substrate's, on the bare faces that join."}, "search": ["the learned potential PET-MAD, with D3's dispersion, relaxed 32 placings, and has a work of separation of 2.73 J/m² for this one", "MoP ends, before relaxing and in one cell of its face, in Mo, P at 0.4 Å, Mo at 2.1 Å, P at 2.5 Å"], "other_endings": [], "bonding": "shortest distance across 2.36 Å (Li–P, the film's atom first); contacts within 1.17 times their covalent radii and 0.7 Å of both atoms' shortest: Li–P 21.9 per nm² at 2.36–2.58 Å, Li–Mo 36.6 per nm² at 2.72–3.01 Å", "structure": {"cell_A": [[0.0, 8.469, 0.0], [-9.688, 0.0, 0.0], [0.0, 0.0, 35.84]], "symbols": "P Mo P Mo P Mo P Mo P Mo P Mo P Mo P Mo P Mo P Mo P Mo P Mo P Mo P Mo P Mo P Mo P Mo P Mo P Mo P Mo P Mo P Mo P Mo P Mo P Mo P Mo P Mo P Mo P Mo P Mo P Mo P Mo P Mo P Mo P Mo P Mo Li Li Li Li Li Li Li Li Li Li Li Li Li Li Li Li Li Li Li Li Li Li Li Li Li Li Li Li Li Li Li Li Li Li Li Li Li Li Li Li Li Li Li Li Li Li Li Li", "substrate_atoms": 72, "positions_from_the_learned_potential_A": [[-4.85, 5.41, 6.75], [-4.85, 7.85, 7.26], [-6.46, 7.21, 8.89], [-4.85, 5.37, 9.26], [-6.46, 4.77, 10.99], [-6.46, 7.19, 11.34], [-4.84, 6.59, 13.09], [-6.46, 4.78, 13.42], [-6.46, 8.39, 15.16], [-4.84, 6.58, 15.52], [-6.45, 5.9, 17.4], [-8.06, 4.1, 17.49], [-3.23, 1.17, 6.75], [-3.23, 3.62, 7.26], [-4.85, 2.97, 8.89], [-3.23, 1.14, 9.26], [-4.85, 0.54, 10.99], [-4.84, 2.96, 11.34], [-3.23, 2.35, 13.09], [-4.85, 0.54, 13.42], [-4.84, 4.15, 15.13], [-3.22, 2.34, 15.52], [-4.83, 1.66, 17.38], [-6.44, 8.35, 17.48], [-1.62, 5.41, 6.75], [-1.62, 7.85, 7.26], [-3.23, 7.21, 8.89], [-1.62, 5.37, 9.26], [-3.23, 4.77, 10.99], [-3.23, 7.19, 11.34], [-1.61, 6.59, 13.1], [-3.22, 4.78, 13.42], [-3.23, 8.38, 15.13], [-1.6, 6.58, 15.52], [-3.23, 5.89, 17.37], [-4.84, 4.11, 17.43], [-0.0, 1.17, 6.75], [-0.0, 3.62, 7.26], [-1.62, 2.97, 8.89], [-0.0, 1.14, 9.26], [-1.62, 0.54, 10.99], [-1.62, 2.96, 11.34], [-9.69, 2.36, 13.1], [-1.61, 0.54, 13.42], [-1.61, 4.15, 15.16], [-9.68, 2.35, 15.53], [-1.61, 1.66, 17.4], [-3.22, 8.34, 17.43], [-8.08, 5.41, 6.75], [-8.08, 7.85, 7.26], [-0.0, 7.21, 8.89], [-8.07, 5.37, 9.26], [-0.0, 4.77, 10.99], [-0.0, 7.19, 11.34], [-8.07, 6.59, 13.1], [-9.68, 4.78, 13.43], [-9.68, 8.39, 15.17], [-8.07, 6.58, 15.53], [-9.68, 5.89, 17.42], [-1.62, 4.11, 17.47], [-6.46, 1.17, 6.75], [-6.46, 3.62, 7.26], [-8.08, 2.97, 8.89], [-6.46, 1.14, 9.26], [-8.08, 0.54, 10.99], [-8.07, 2.96, 11.34], [-6.46, 2.35, 13.1], [-8.07, 0.54, 13.43], [-8.07, 4.16, 15.17], [-6.46, 2.34, 15.52], [-8.07, 1.66, 17.42], [-9.69, 8.34, 17.49], [-7.66, 0.88, 29.09], [-5.24, 2.3, 27.72], [-5.24, 7.95, 27.06], [-7.66, 0.9, 26.03], [-5.24, 2.31, 24.9], [-5.24, 7.96, 24.02], [-7.5, 0.88, 22.99], [-5.22, 2.67, 21.76], [-6.01, 7.79, 21.23], [-8.01, 0.68, 19.76], [-4.62, 0.68, 19.7], [-4.82, 6.75, 18.94], [-2.81, 0.88, 29.09], [-0.39, 2.3, 27.72], [-0.39, 7.95, 27.06], [-2.81, 0.9, 26.03], [-0.39, 2.31, 24.9], [-0.4, 7.96, 24.02], [-3.06, 1.02, 22.73], [-0.33, 1.8, 22.19], [-0.02, 7.61, 21.2], [-1.72, 0.66, 19.76], [-0.03, 2.44, 19.03], [-1.67, 6.68, 18.98], [-0.39, 5.12, 29.09], [-7.66, 6.54, 27.72], [-7.66, 3.72, 27.06], [-0.39, 5.13, 26.03], [-7.66, 6.55, 24.9], [-7.66, 3.73, 24.02], [-0.56, 5.11, 22.99], [-7.75, 6.03, 22.19], [-8.06, 3.38, 21.2], [-0.07, 4.92, 19.77], [-8.03, 6.69, 19.02], [-6.39, 2.45, 18.98], [-5.23, 5.12, 29.09], [-2.81, 6.54, 27.72], [-2.82, 3.72, 27.06], [-5.24, 5.13, 26.03], [-2.82, 6.55, 24.9], [-2.82, 3.73, 24.02], [-5.02, 5.26, 22.74], [-2.85, 6.88, 21.76], [-2.05, 3.55, 21.23], [-6.36, 4.9, 19.76], [-3.45, 4.91, 19.7], [-3.24, 2.51, 18.93]], "relaxed_positions_A": [[-4.85, 5.41, 6.75], [-4.85, 7.85, 7.26], [-6.46, 7.21, 8.89], [-4.85, 5.37, 9.26], [-6.46, 4.77, 10.99], [-6.46, 7.19, 11.34], [-4.85, 6.61, 13.1], [-6.46, 4.8, 13.42], [-6.46, 8.42, 15.16], [-4.85, 6.61, 15.52], [-6.47, 5.95, 17.46], [-8.07, 4.16, 17.51], [-3.23, 1.17, 6.75], [-3.23, 3.62, 7.26], [-4.85, 2.97, 8.89], [-3.23, 1.14, 9.26], [-4.85, 0.54, 10.99], [-4.84, 2.96, 11.34], [-3.23, 2.37, 13.1], [-4.85, 0.56, 13.42], [-4.85, 4.17, 15.14], [-3.22, 2.38, 15.52], [-4.84, 1.72, 17.42], [-6.46, 8.4, 17.5], [-1.62, 5.41, 6.75], [-1.62, 7.85, 7.26], [-3.23, 7.21, 8.89], [-1.62, 5.37, 9.26], [-3.23, 4.77, 10.99], [-3.23, 7.19, 11.34], [-1.61, 6.61, 13.1], [-3.23, 4.79, 13.42], [-3.23, 8.41, 15.14], [-1.61, 6.61, 15.53], [-3.24, 5.95, 17.42], [-4.85, 4.17, 17.46], [-0.0, 1.17, 6.75], [-0.0, 3.62, 7.26], [-1.62, 2.97, 8.89], [-0.0, 1.14, 9.26], [-1.62, 0.54, 10.99], [-1.62, 2.96, 11.34], [-9.69, 2.38, 13.1], [-1.61, 0.56, 13.42], [-1.61, 4.18, 15.16], [-9.69, 2.38, 15.54], [-1.61, 1.72, 17.46], [-3.22, 8.4, 17.46], [-8.08, 5.41, 6.75], [-8.08, 7.85, 7.26], [-0.0, 7.21, 8.89], [-8.07, 5.37, 9.26], [-0.0, 4.77, 10.99], [-0.0, 7.19, 11.34], [-8.08, 6.61, 13.1], [-9.69, 4.8, 13.43], [-9.69, 8.42, 15.18], [-8.08, 6.62, 15.54], [-9.68, 5.95, 17.49], [-1.62, 4.17, 17.5], [-6.46, 1.17, 6.75], [-6.46, 3.62, 7.26], [-8.08, 2.97, 8.89], [-6.46, 1.14, 9.26], [-8.08, 0.54, 10.99], [-8.07, 2.96, 11.34], [-6.46, 2.37, 13.1], [-8.08, 0.56, 13.43], [-8.07, 4.18, 15.18], [-6.47, 2.38, 15.53], [-8.08, 1.71, 17.49], [-9.69, 8.4, 17.51], [-7.66, 0.91, 29.26], [-5.24, 2.33, 27.89], [-5.24, 7.98, 27.23], [-7.66, 0.92, 26.2], [-5.24, 2.34, 25.07], [-5.24, 7.99, 24.19], [-7.51, 0.89, 23.12], [-5.19, 2.64, 21.88], [-5.99, 7.8, 21.34], [-8.01, 0.71, 19.84], [-4.63, 0.72, 19.74], [-4.84, 6.78, 18.96], [-2.82, 0.91, 29.26], [-0.39, 2.33, 27.89], [-0.4, 7.98, 27.23], [-2.82, 0.92, 26.2], [-0.4, 2.34, 25.07], [-0.4, 7.99, 24.19], [-3.01, 1.0, 22.93], [-0.33, 1.81, 22.31], [-0.04, 7.64, 21.31], [-1.73, 0.7, 19.83], [-0.03, 2.48, 19.09], [-1.66, 6.72, 19.03], [-0.39, 5.14, 29.26], [-7.66, 6.56, 27.89], [-7.66, 3.74, 27.23], [-0.39, 5.16, 26.2], [-7.66, 6.57, 25.07], [-7.67, 3.75, 24.19], [-0.56, 5.12, 23.12], [-7.74, 6.05, 22.31], [-8.03, 3.4, 21.31], [-0.06, 4.94, 19.84], [-8.04, 6.72, 19.08], [-6.41, 2.49, 19.03], [-5.24, 5.14, 29.26], [-2.82, 6.56, 27.89], [-2.82, 3.74, 27.23], [-5.24, 5.16, 26.2], [-2.82, 6.57, 25.07], [-2.82, 3.75, 24.19], [-5.06, 5.24, 22.94], [-2.88, 6.86, 21.89], [-2.08, 3.56, 21.34], [-6.34, 4.93, 19.83], [-3.44, 4.95, 19.74], [-3.23, 2.55, 18.96]], "largest_force_eV_per_A": 0.027}, "notes_on_the_results": {"warnings": ["The joined cell has rearranged, moving an atom of Li in Li by 2.0 Å, and another search could end elsewhere."]}, "run_times": ["structure search with the learned potential PET-MAD and D3 (120 atoms): 206 s on 16 vCPUs (AMD EPYC).", "r²SCAN+rVV10 relaxation of a slab in our DFT code, 3 runs (48 to 120 atoms): 16 to 110 s each on 16 vCPUs (AMD EPYC).", "r²SCAN+rVV10 single point of a slab in our DFT code, 3 runs (48 to 120 atoms): 19 to 140 s each on 16 vCPUs (AMD EPYC)."]}